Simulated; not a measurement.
{"material": "amorphous SiO₂/largely crystalline HfO₂ with an oxide layer of 75% Dy and 25% Sr", "family": "dipole layers between amorphous silica and largely crystalline hafnia", "design": {"dopant": "Dy", "codopant": "Sr", "share": 25}, "added_cations_1e14_per_cm2": {"Dy": 5.44, "Sr": 1.81}, "method": "Learned potentials made this structure. NEP89 quenched the two films, and PET-MAD relaxed them, and then, with every mass set to 25 u, melted the middle of the stack at 5000 K, held it at 3200 K for 4.5 ps, cooled it to 1400 K in 9 ps and then to 100 K, and relaxed it. r²SCAN in our DFT code at 500 eV (PAW, Γ point, dipole correction) then relaxed it for up to 12 steps, towards 0.12 eV/Å. Atoms tagged 0 stayed where the potentials put them, and those tagged 2 moved as one body. The undoped stacks' and crystalline oxides' values were calculated beforehand in our DFT code, with the same PAW files. A threshold shift is the vacuum step of a blank, which is the same stack with a layer of HfO₂, less this stack's. The learned potential is poor for open 4f shells, so it melted Y in place of Dy, and only the DFT relaxation tells the two apart. There Dy is trivalent, with its 4f electrons held in the core, so their levels are left out of the gap.", "check_against_measurements": "This method missed its check: for six elements, differences between mean shifts were 0.32 V off, where 0.25 was allowed and predicting no change gives 0.44. That supports a large change's direction, and not its size. The other quantities are unchecked. Measured with Dy alone, in other stacks: about −0.25 V from a 1 nm cap, of which an unknown share reached the interface (Van Elshocht et al., Journal of Vacuum Science and Technology B 27, 209, 2009). Measured with Sr alone, in other stacks: the most negative of five caps of unknown dose (Kirsch et al., Applied Physics Letters, 2008), whose shifts were 0.25 to 0.6 V in size (Sivasubramani et al., VLSI Symposium 2007).", "limits": "There is no silicon channel, gate metal or fixed charge, and the layer was put at the interface by hand. The potentials have no explicit long-range electrostatics. PET-MAD's energies favour large dipoles more than r²SCAN's do, so it probably exaggerates differences between layers. The slab's free faces can set its gap. The melt's height is fixed by an assumed volume for each oxide, which the added thickness mostly repeats.", "note": "This is one small glass. Its step scatters from glass to glass by 0.6 to 1.2 V, depending on the layer, so only the mean of many is a prediction. A state's shares are as our DFT code divides it among the atoms, and another division would give other shares.", "caution": "Some of these results are doubtful; see the notes after them.", "zero_of_the_shifts": "The blank only adds HfO₂ to HfO₂, which should shift nothing, yet its vacuum step lies 0.26 ± 0.05 V from that of the stack with no layer, for an unknown cause. So the zero of these shifts is unsure by about that much, and those from the blank were mostly more negative than the measured ones.", "threshold_shift_of_all_cells_V": {"mean": -0.654, "standard_error": 0.077, "cells": 128, "mean_from_the_stack_with_no_layer": -0.39}, "r2SCAN": {"vacuum_step_hafnia_less_silica_eV": -0.585, "slab_gap_eV": 4.402, "highest_filled_state_shares": {"Si": 0.0, "O": 0.95, "Hf": 0.05, "Sr": 0.0, "Dy": 0.0}, "lowest_empty_state_shares": {"Si": 0.13, "O": 0.64, "Hf": 0.08, "Sr": 0.07, "Dy": 0.08}, "threshold_shift_V": -1.042, "largest_force_left_eV_per_angstrom": 0.056, "dopants": {"Dy": {"effective_coordination_number": 5.54, "oxygen_bond_angstrom": 2.273, "share_of_its_oxygens_on_Si": 0.59, "share_of_its_oxygens_on_Hf": 0.56}, "Sr": {"effective_coordination_number": 5.69, "oxygen_bond_angstrom": 2.631, "share_of_its_oxygens_on_Si": 0.91, "share_of_its_oxygens_on_Hf": 0.18}}, "Si_O_Si_bridges": 38, "oxygens_on_one_Si": 19, "O_O_bonds": 0}, "structure_from_the_learned_potentials": {"cell_angstrom": [10.5, 10.5, 29.0], "elements": "Si Si O O Si O O Si O Si Si Si O O O O Si Si O O O O Si O O O O O Si O Si O O O O O Si O Si O Si O O O O O O O O O Si O Si Si Si Si O Si O O O O O Si Si O O O O O O Si O O O O O O Hf O O O O O Hf O O Hf O Hf O O Hf O O O Hf Hf O Hf Hf O O Hf O O O O Hf Hf O Hf Hf Hf O O O O Hf O O O O O O O Hf O Hf Hf O O Hf O O O O Hf Hf Hf O Hf O O O O Sr O Dy O Dy Sr Dy O Dy O Dy Dy O O O O O", "tags": "1001111011100101110100101010010110101001110001111110100011100001001110101122122121122222211111211212222112122221212111122211111121222121212111221111111111111111111", "positions_angstrom": [[5.725, 7.271, 15.722], [10.06, 7.42, 6.185], [2.42, 7.739, 7.323], [3.711, 7.929, 9.607], [10.373, 3.524, 10.766], [0.51, 3.5, 9.28], [4.888, 6.239, 11.485], [6.4, 3.985, 6.731], [5.643, 10.039, 10.481], [1.094, 0.398, 15.134], [7.476, 2.837, 11.407], [7.18, 6.887, 5.879], [9.618, 8.591, 7.237], [7.698, 6.307, 18.387], [2.889, 2.609, 8.248], [8.596, 3.8, 10.451], [0.94, 6.261, 12.12], [8.028, 5.045, 9.238], [6.654, 5.325, 5.789], [7.828, 4.395, 16.276], [2.307, 5.9, 5.528], [6.117, 7.909, 5.148], [5.412, 4.933, 10.693], [0.992, 3.598, 6.722], [4.203, 4.302, 9.857], [8.722, 7.001, 5.319], [9.281, 5.14, 14.332], [6.251, 1.048, 8.295], [8.091, 9.01, 7.602], [6.094, 3.686, 11.457], [3.432, 8.661, 8.174], [2.293, 0.993, 10.364], [0.644, 1.5, 14.015], [0.709, 1.144, 8.169], [6.636, 5.617, 9.897], [4.889, 4.062, 7.301], [8.077, 5.662, 15.275], [2.571, 5.163, 8.002], [4.986, 8.916, 5.773], [0.75, 9.44, 9.823], [1.614, 0.185, 9.176], [1.443, 7.535, 16.257], [0.806, 8.001, 5.281], [0.138, 6.085, 6.946], [6.625, 2.439, 6.15], [6.552, 9.599, 12.945], [7.427, 1.455, 10.54], [5.439, 6.559, 17.169], [10.48, 2.179, 11.585], [9.039, 6.203, 9.394], [3.768, 7.387, 11.124], [2.778, 10.134, 8.166], [0.319, 9.078, 11.365], [1.266, 2.675, 8.056], [3.678, 4.028, 8.368], [6.469, 0.862, 6.67], [2.392, 6.668, 11.521], [5.238, 9.912, 12.084], [7.952, 2.546, 12.866], [7.447, 4.266, 7.931], [7.717, 10.283, 6.614], [4.834, 8.659, 7.379], [3.55, 8.438, 5.086], [6.773, 0.298, 9.62], [1.484, 5.181, 6.776], [7.299, 7.582, 7.364], [1.153, 6.42, 13.738], [7.787, 9.558, 9.132], [0.419, 4.832, 11.58], [5.354, 0.035, 5.746], [4.411, 0.642, 12.712], [2.321, 7.546, 5.709], [10.322, 7.823, 19.96], [5.295, 2.42, 18.118], [3.612, 4.372, 23.862], [6.057, 7.866, 23.91], [7.77, 0.889, 20.287], [6.377, 6.115, 22.098], [7.494, 0.867, 22.378], [4.947, 4.51, 19.619], [3.656, 6.111, 21.902], [7.923, 2.365, 18.123], [2.495, 7.895, 20.201], [8.91, 9.614, 21.901], [7.494, 4.366, 22.384], [8.864, 7.867, 23.859], [3.61, 0.867, 23.853], [2.245, 7.864, 22.38], [6.052, 0.862, 23.903], [1.202, 4.352, 18.477], [2.53, 0.842, 20.219], [10.446, 2.637, 18.269], [9.192, 9.548, 19.797], [10.294, 4.421, 19.96], [8.858, 0.869, 23.854], [5.271, 9.794, 18.167], [1.276, 7.827, 18.409], [10.158, 6.114, 23.487], [0.738, 1.06, 16.539], [2.245, 4.366, 22.384], [4.91, 9.612, 23.482], [6.376, 2.617, 22.096], [1.13, 9.615, 22.1], [9.114, 2.629, 19.813], [2.488, 4.342, 20.261], [6.056, 4.362, 23.914], [10.486, 6.138, 18.049], [8.904, 2.62, 21.902], [4.907, 6.113, 23.49], [2.242, 0.866, 22.382], [3.655, 2.622, 21.903], [0.262, 6.0, 15.643], [7.497, 7.864, 22.383], [3.911, 2.656, 19.716], [1.126, 6.114, 22.093], [8.947, 6.968, 15.907], [0.2, 9.554, 14.854], [7.732, 7.995, 20.234], [9.137, 6.132, 19.752], [8.862, 4.372, 23.86], [3.658, 9.612, 21.897], [1.125, 2.615, 22.092], [10.404, 9.439, 18.03], [4.996, 7.756, 19.716], [7.779, 4.277, 20.16], [10.292, 0.791, 19.952], [1.242, 0.866, 18.534], [6.715, 8.52, 16.201], [10.157, 9.614, 23.489], [3.77, 6.096, 19.827], [0.807, 7.862, 23.91], [0.801, 0.866, 23.911], [4.907, 2.615, 23.488], [2.517, 6.048, 18.297], [0.805, 4.362, 23.91], [6.641, 6.27, 14.766], [3.614, 7.865, 23.852], [3.856, 9.638, 19.738], [10.156, 2.615, 23.486], [6.519, 7.988, 18.41], [5.026, 0.887, 20.153], [6.448, 0.885, 18.733], [6.381, 9.613, 22.09], [8.904, 6.117, 21.901], [7.833, 9.706, 18.244], [10.467, 7.456, 11.563], [5.329, 10.37, 15.111], [1.494, 9.492, 12.401], [2.247, 1.07, 12.426], [4.161, 8.62, 12.097], [9.159, 0.823, 13.18], [7.95, 7.753, 11.092], [2.338, 8.327, 14.403], [0.694, 4.24, 16.38], [6.602, 4.343, 18.163], [4.449, 7.94, 14.99], [9.404, 2.654, 16.297], [8.961, 9.283, 16.267], [2.455, 9.641, 18.263], [9.377, 9.7, 11.718], [2.654, 0.005, 14.842], [8.468, 0.775, 15.363], [2.465, 2.601, 18.32]]}, "structure_after_r2SCAN": {"cell_angstrom": [10.5, 10.5, 29.0], "elements": "Si Si O O Si O O Si O Si Si Si O O O O Si Si O O O O Si O O O O O Si O Si O O O O O Si O Si O Si O O O O O O O O O Si O Si Si Si Si O Si O O O O O Si Si O O O O O O Si O O O O O O Hf O O O O O Hf O O Hf O Hf O O Hf O O O Hf Hf O Hf Hf O O Hf O O O O Hf Hf O Hf Hf Hf O O O O Hf O O O O O O O Hf O Hf Hf O O Hf O O O O Hf Hf Hf O Hf O O O O Sr O Dy O Dy Sr Dy O Dy O Dy Dy O O O O O", "tags": "1001111011100101110100101010010110101001110001111110100011100001001110101122122121122222211111211212222112122221212111122211111121222121212111221111111111111111111", "positions_angstrom": [[5.52, 7.335, 15.553], [10.06, 7.42, 6.185], [2.42, 7.739, 7.323], [3.716, 7.894, 9.58], [10.311, 3.521, 10.708], [0.489, 3.522, 9.242], [4.85, 6.239, 11.49], [6.4, 3.985, 6.731], [5.595, 10.061, 10.455], [0.939, 0.491, 15.008], [7.458, 2.862, 11.398], [7.18, 6.887, 5.879], [9.618, 8.591, 7.237], [7.49, 6.437, 18.194], [2.889, 2.609, 8.248], [8.548, 3.825, 10.413], [0.879, 6.253, 12.045], [7.998, 5.076, 9.23], [6.654, 5.325, 5.789], [7.666, 4.526, 16.037], [2.307, 5.9, 5.528], [6.117, 7.909, 5.148], [5.393, 4.952, 10.687], [0.992, 3.598, 6.722], [4.186, 4.312, 9.855], [8.722, 7.001, 5.319], [9.061, 5.393, 14.034], [6.251, 1.048, 8.295], [8.091, 9.01, 7.602], [6.071, 3.702, 11.443], [3.432, 8.661, 8.174], [2.276, 0.995, 10.345], [0.581, 1.581, 13.855], [0.709, 1.144, 8.169], [6.596, 5.642, 9.871], [4.889, 4.062, 7.301], [7.868, 5.801, 15.041], [2.571, 5.163, 8.002], [4.986, 8.916, 5.773], [0.735, 9.425, 9.754], [1.606, 0.181, 9.161], [1.179, 7.659, 16.097], [0.806, 8.001, 5.281], [0.138, 6.085, 6.946], [6.625, 2.439, 6.15], [6.526, 9.498, 12.872], [7.408, 1.45, 10.566], [5.251, 6.59, 16.983], [10.358, 2.145, 11.462], [9.006, 6.234, 9.379], [3.725, 7.373, 11.104], [2.778, 10.134, 8.166], [0.263, 9.072, 11.278], [1.266, 2.675, 8.056], [3.678, 4.028, 8.368], [6.469, 0.862, 6.67], [2.347, 6.642, 11.467], [5.208, 9.872, 12.058], [7.946, 2.618, 12.858], [7.447, 4.266, 7.931], [7.717, 10.283, 6.614], [4.834, 8.659, 7.379], [3.55, 8.438, 5.086], [6.76, 0.298, 9.626], [1.484, 5.181, 6.776], [7.299, 7.582, 7.364], [1.061, 6.434, 13.656], [7.767, 9.558, 9.127], [0.379, 4.806, 11.54], [5.354, 0.035, 5.746], [4.401, 0.604, 12.718], [2.321, 7.546, 5.709], [10.08, 7.951, 19.775], [5.063, 2.556, 17.92], [3.374, 4.509, 23.658], [5.819, 8.003, 23.706], [7.534, 1.029, 20.078], [6.139, 6.251, 21.894], [7.256, 1.003, 22.174], [4.721, 4.651, 19.402], [3.418, 6.248, 21.698], [7.69, 2.499, 17.904], [2.26, 8.025, 19.998], [8.673, 9.751, 21.697], [7.257, 4.502, 22.18], [8.627, 8.004, 23.655], [3.373, 1.004, 23.649], [2.008, 8.0, 22.176], [5.814, 0.999, 23.699], [0.97, 4.471, 18.294], [2.306, 0.981, 20.016], [10.22, 2.754, 18.097], [8.949, 9.682, 19.603], [10.065, 4.544, 19.776], [8.621, 1.005, 23.65], [5.032, 9.935, 17.943], [1.035, 7.955, 18.238], [9.921, 6.251, 23.283], [0.546, 1.183, 16.379], [2.008, 4.502, 22.18], [4.672, 9.749, 23.277], [6.138, 2.753, 21.892], [0.893, 9.752, 21.896], [8.868, 2.76, 19.617], [2.259, 4.476, 20.052], [5.818, 4.498, 23.709], [10.249, 6.251, 17.853], [8.666, 2.756, 21.698], [4.67, 6.25, 23.285], [2.004, 1.003, 22.178], [3.417, 2.759, 21.699], [0.021, 6.109, 15.498], [7.259, 8.001, 22.179], [3.689, 2.799, 19.515], [0.889, 6.251, 21.888], [8.706, 7.091, 15.73], [0.015, 9.682, 14.676], [7.484, 8.142, 20.027], [8.914, 6.25, 19.56], [8.625, 4.509, 23.655], [3.421, 9.749, 21.693], [0.888, 2.752, 21.888], [10.166, 9.566, 17.851], [4.749, 7.889, 19.485], [7.541, 4.406, 19.937], [10.055, 0.916, 19.776], [1.012, 1.004, 18.375], [6.495, 8.584, 16.047], [9.92, 9.75, 23.285], [3.535, 6.222, 19.624], [0.569, 7.999, 23.705], [0.564, 1.003, 23.707], [4.67, 2.752, 23.284], [2.274, 6.174, 18.096], [0.568, 4.499, 23.706], [6.411, 6.37, 14.545], [3.377, 8.002, 23.648], [3.626, 9.766, 19.532], [9.919, 2.752, 23.282], [6.301, 8.099, 18.226], [4.798, 1.015, 19.95], [6.211, 1.019, 18.535], [6.144, 9.75, 21.886], [8.667, 6.253, 21.697], [7.592, 9.839, 18.04], [10.428, 7.453, 11.477], [5.105, 10.441, 15.106], [1.429, 9.508, 12.317], [2.249, 1.066, 12.405], [4.086, 8.631, 12.044], [9.123, 0.835, 13.058], [7.879, 7.742, 11.18], [2.154, 8.384, 14.292], [0.441, 4.339, 16.19], [6.377, 4.482, 17.938], [4.234, 8.019, 14.87], [9.164, 2.74, 16.137], [8.759, 9.377, 16.101], [2.217, 9.766, 18.074], [9.319, 9.684, 11.618], [2.499, 0.065, 14.756], [8.323, 0.851, 15.209], [2.24, 2.737, 18.125]]}, "notes_on_the_results": {"known_limit": "Where our DFT code holds a lanthanide's 4f shell in the core, it uses pslibrary's PAW files with an added f projector. That projector was set by agreement with VASP, so a repeat in VASP isn't wholly independent. "}, "run_times": ["melt and quench of 2 cells with the learned potential PET-MAD, 64 runs (163 atoms): 3,008 to 5,317 s each on 4 vCPUs (AMD EPYC, Intel Xeon).", "r²SCAN relaxation in our DFT code, 128 runs (163 atoms): 132 to 800 s each on 16 vCPUs (AMD EPYC, Intel Xeon).", "HSE06 single point in our DFT code, 4 runs (163 atoms): 485 to 1,202 s each on 16 vCPUs (AMD EPYC, Intel Xeon)."]}